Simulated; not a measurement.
{"formula": "Fe2Rh3Al", "space_group": "Cmmm", "property": "magnetocrystalline anisotropy and orbital moments", "method": {"name": "r²SCAN with spin–orbit coupling, in the projected form, by second variation, summed by tetrahedra", "program": "dft", "known_error": "On 20 ferromagnetic metals in our tests, given their measured structures and orders, it had the measured easy direction for 16 and the anisotropy constant within a factor of two for 10, but another order can reverse its sign. r²SCAN has no unique form for spins that can tilt. On 60 random magnets with small cells, in the DFT code but with smearing, older PAW data and coarser k-meshes, the spin–orbit part in its multicollinear form, which we trust less, differed from the projected form's by a median of 21%, and had the other sign for 6. In the projected form, second variation came within 10% of self-consistent runs for 56 of the 58 of those that had both."}, "notes": ["The anisotropy field is 2K/M, the magnetic hardness is √(K/μ₀M²), and the bound on the energy product is for a coercivity as large as that field.", "The anisotropy is for 0 K, and includes the dipolar energy. We haven't tested the orbital moments against measurements.", "An element's sites are numbered as they come in the structure.", "The remaining notes are on the crystal's structure and ground state.", "r²SCAN puts the magnetic metals Cr, Fe and Co too low in energy beside many of their compounds, so one that has been made can seem unstable, most of all where that element is among its competing phases.", "r²SCAN can give a metal moments that are too large, or that the real one lacks, and can choose the wrong order."], "caution": "The crystal's structure or ground state is in some doubt; see the notes after the results.", "structure": {"cell": {"a": 4.227, "b": 12.749, "c": 2.968}, "sites": [["Fe", "4i", 0, 0.3324, 0], ["Rh", "2c", 0.5, 0, 0.5], ["Rh", "4j", 0, 0.165, 0.5], ["Al", "2a", 0, 0, 0]], "relaxed_in": "r²SCAN", "starting_structure": "a calculated one from the Alexandria database"}, "values": {"anisotropy_constant_MJ_per_m3": 0.3, "anisotropy_energy_meV_per_magnetic_atom": 0.074, "easy_axis": "b", "hard_axis": "a", "direction_is_clear_of_the_k_point_error": true, "anisotropy_field_T": 0.58, "magnetic_hardness_parameter": 0.47, "bound_on_the_energy_product_kJ_per_m3": 327, "spin_magnetisation_T": 1.29, "orbital_moments_μB": {"spins along b": {"Fe": 0.069, "Rh1": 0.023, "Rh2": 0.05}, "spins along c": {"Fe": 0.069, "Rh1": 0.031, "Rh2": 0.045}}}, "ground_state": {"method": "r²SCAN", "program": "dft", "energy_above_hull_meV_per_atom": 19, "magnetic_order": "ferromagnetic"}, "notes_on_the_results": {"notes": ["Spin–orbit coupling is added to the collinear state by second variation. In r²SCAN the spin moments within atomic spheres are Fe 3.42, Rh1 0.64, Rh2 0.83, Al −0.04 μB. The magnetic atoms are taken to be those of Fe.", "The easiest direction is b. Spins along c cost 0.074 meV per magnetic atom more, and along a, the hardest, 0.094. The barrier between the first two is K = 0.296 MJ/m³, to within about 0.051 from the k-points and how they are summed.", "In meV per magnetic atom, the energy along c less that along b is made of +0.117 from spin–orbit coupling in second variation with smearing, +0.001 from removing the smearing and −0.044 from the dipolar fields between the atoms (without a sample's shape). Half the change in each element's spin–orbit energy is Fe −0.025, Rh +0.137, Al +0.000. That splits what two elements cause together equally between them, and would add up to the first part if second order were exact.", "Orbital moments are means over a site's atoms, projected on orthogonalised (Löwdin) atomic orbitals, in second variation, and positive where parallel to the atom's spin.", "The dipolar part is summed over the spin density of the run without spin–orbit coupling. It leaves out each atom's field on itself, taking an atom to be all the points that lie nearest to it.", "In its projected form, r²SCAN sees the spin density only along the direction that is being tested, so a tilt of the spins away from that direction has no exchange field.", "The finest k-mesh has 3,888 points. The directions' energies are summed on it by tetrahedra, which have no smearing but converge more slowly with the k-mesh. The density, the spin and orbital moments and the elements' shares have a Gaussian smearing of 0.1 eV. The PAW data and the cutoff, of 561 eV, are the defaults of the DFT code.", "The remaining notes are on the crystal's structure and ground state.", "The ground state leaves out spin–orbit coupling, which is strong on Rh, and can change or remove the moments, and with them the order and any gap."]}, "run_times": {"this_property": ["r²SCAN single point (6 atoms, 486 k-points, spin-polarised): 24 s on 4 vCPUs (Intel Xeon).", "NumPy and SciPy, dipolar sum over the spin density: 3 s on 4 vCPUs (Intel Xeon).", "r²SCAN single point with force-theorem magnetic anisotropy, continued from the converged state (6 atoms, 486 k-points, 3,888-point k-mesh for the non-self-consistent bands, spin-polarised): 3.4 min on 4 vCPUs (Intel Xeon).", "Together these used 16 vCPU-minutes."]}}